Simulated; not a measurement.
{"film": "amorphous In–Sn–Zn oxide (In:Sn:Zn = 1:1:1)", "defect": "an oxygen vacancy", "series": "Oxygen vacancies in amorphous In–Sn–Zn oxide (In:Sn:Zn = 1:1:1), from site to site", "method": "Plane-wave PAW DFT in our DFT code, at the one k-point (¼, ¼, ¼) and at the film's own fixed lattice. r²SCAN found the structures, with the middle of a smooth cutoff at 330 eV in the searches and then at 540 eV. HSE06, DD-PBE0 and HISS are single points at those structures, at 510 eV. DD-PBE0 has 1/ε∞ = 0.256 of exact exchange, by the film's calculated ε∞, and HISS is a double range-separated hybrid. An even number of electrons was relaxed without spin, and then tested for a lower magnetic state in r²SCAN, but in the hybrids only at saddles with a narrow gap. \"HSE06, relaxed\" is no single point, but has each structure converged again in HSE06. At each charge DFT relaxed starting structures about the site, and for a full shell that stayed there a learned potential proposed more. The lowest form at the site was taken, which needn't be the lowest in the cell. Where hops were searched, it then settled, step by step, into any lower minimum that it reaches with its electrons kept, either over less than 0.2 eV or, if that minimum is no hop away, by a way no higher than its lowest hop. Values are for the settled form unless they say otherwise. A vacancy lies at that O site of the perfect film which is left over when all O are matched to those by the least movement, so it can move while trapped electrons stay on some of the same metals. An ionised one often settles at another site, and its main level then includes that move. Annealing, which wasn't done, would let an ionised one find lower sites and the glass close up further about it, and so raise its levels. Where no other start held two electrons, some moved metals or an O by 1 to 3 Å to make room for them, and how fast such a form arises is unknown. A formation energy has the Fermi level at the conduction edge, counts O from ½O₂ and H from ½H₂ at rest, and has Kumagai and Oba's correction for a charge's images. A level (q/q′) is the Fermi level at which those charges tie. Levels are counted from the same method's conduction edge in the perfect cell, with its atoms at rest, so a negative one is in the gap and a positive one in the band. That edge is at Γ, from a 2×2×2 mesh. Electrons that spread over more than a quarter of the atoms are the band's, and give no value. Atoms' shares and charges, lengths and harmonic wavenumbers are r²SCAN's. A free energy adds the ideal gas and three modes for each atom that comes or goes, and no other change in the film's vibrations or edges. To see whether the glass itself had relaxed, each full shell's form was undone, with any missing O put back in the best of up to 25 holes. A form one hop away wasn't, and may include such a gain. It's the end of one of the lowest few hops, and others may end lower. A metal counts as bonded to O and to H within 2.65 and 2.45 Å for In, 2.6 and 2.35 Å for Sn and 2.5 and 2.25 Å for Zn. A bond to O is broken or made if it passes that by 0.15 Å on both sides. Coordinates are in Å from the O, the vacant site, the H or the middle of two H.", "film's_making": "The film is modelled by 6 cubic and periodic cells of 150 atoms, with no surface and no hydrogen of their own. They're fully oxidised (In at +3, Sn at +4, Zn at +2), so no cation dopes them, and they have no carriers. A learned potential cooled each from a melt, at 30 K/ps from 1,900 to 700 K, at no pressure. Its cations began mixed at random, and cells so small can't show whether they would separate. 1 more of this film's cells was dropped for beginning to crystallise. r²SCAN relaxed the cells to zero pressure, though a cube keeps a shear stress, mostly of 1 to 2 GPa, and aged them: it put a vacancy (neutral, and +2) or a proton at each O, or a hydride beside each metal atom, relaxed, undid that and relaxed again, and kept forms that were over 0.04 eV lower with no O–O or metal–metal bond. A wider search can still find lower ones. A sputtered or ALD film isn't made so, and its structure may differ.", "known_errors": "A random sample of defects was repeated, across some tens of amorphous oxides of In or Sn with various other cations. At the same structures, 34 r²SCAN levels differed in VASP by 0.03 eV, and 70 formation energies by 0.05 (root mean squares; 2 and 4% of the gap). From each method's conduction edge, 136 levels lay on average 0.53 eV higher in r²SCAN than in the RPA with G₀W₀'s edge, and 0.38 higher in HSE06 (20 and 14% of G₀W₀'s gap). DD-PBE0's and HISS's differed from the RPA's by 2 and 4% of it (root mean squares), though their gaps are 19 and 23% wider. None of those was a one-electron level, or that of a hydroxyl's own search. The following tests are of the same methods in amorphous In–Ga–Zn oxides, and not in this film. At 34 sites r²SCAN's search was repeated with twice the effort and another seed. Of their 60 forms, 49 kept their energy within 0.05 eV. Seven came out lower, by up to 0.4 eV (about 30% of r²SCAN's gap), and four higher, by up to 0.75. Forms in five compositions were relaxed again in cells eight times as large, in r²SCAN at the lower cutoff and with no new search. Some bare vacancies then gave their electrons to the band, and fell by 0.4 to 1.5 eV (30% of r²SCAN's gap or more), so the small cell can hold forms that a film wouldn't. They were all three neutral ones whose filled level lay within 0.3 eV of the conduction edge, three of 13 from there to 0.7, and seven of nine at +1 within 0.6, but none of 13 deeper forms. With electrons kept at the defect, 39 levels moved by 0.05 eV (root mean square; 4% of that gap), and 81 formation energies by 0.06, but 20 others, in which more than five atoms move over 0.5 Å, by 0.18 (15%). Where the ionised vacancy barely stays at its site, how far it settles depends on the search. ", "lab_check": "Nothing that this method gives for defects in this film has been checked against measurements. Against six measured amorphous oxides with Sn or Mg, HSE06's gaps were on average 31% too narrow, and HISS's and DD-PBE0's 12 and 15% off (root mean squares). What follows is of the same method in oxides of In, Ga and Zn alone. We found no measured thermodynamic level or formation energy of this defect in an amorphous film, so those and their trends with composition are unchecked. In crystalline ZnO, each method makes the vacancy deep, with no stable +1 charge, as is observed. Its filled level's depth there was 32% (1.0 eV) less than its absorption peak's energy in HSE06, which misses our bar of 0.8 eV, and 9 to 11% less in DD-PBE0 and HISS. With no bar set, 53 neutral vacancies' filled levels in amorphous InGaZnO₄ were compared with the mean optical depths of states in two sorts of transistor, which were put down to vacancies only by comparison with DFT. On average HSE06's were 17 and 31% too shallow, DD-PBE0's 36 and 13% too deep, and HISS's within 15%. HSE06's gap of amorphous InGaZnO₄ is 21% under measured ones, and DD-PBE0's and HISS's are 8 to 9% over.", "cell": {"atoms": "In20 Sn20 Zn20 O90", "side_Å": 12.32, "film's_density_g/cm³": 6.49}, "site": "cell 4, site 146 (In3Sn), an O that was chosen at random, apart from its cell's others", "that_O_in_the_perfect_film": {"its_metals_(and_how_many_O_each_has)": "Sn at 2.05 Å (6 O), In at 2.08 Å (6 O), In at 2.24 Å (6 O), In at 2.52 Å (6 O)", "Bader_charge_e": -1.31, "electron's_potential_energy_over_the_mean_at_O_eV": 0.28, "atoms_within_3.5_Å_xyz": "O 0.00 0.00 0.00; Sn 1.41 -0.02 1.48; In -1.90 0.82 -0.17; In -0.47 -2.16 0.36; In 1.12 2.22 -0.44; O 1.70 -1.83 0.48; O 2.59 0.69 -0.16; O -0.14 -0.83 2.62; O -0.88 2.60 -0.70; O -1.64 0.46 -2.27; Zn 2.44 -1.06 -1.21; O 1.10 2.18 1.78; O -2.51 -1.66 0.37; O -2.13 1.33 1.85; Zn -1.33 -1.37 -2.67; O -0.75 -2.96 -1.60"}, "cell's_gap_eV": {"r²SCAN": 1.08, "HSE06": 2.17, "DD-PBE0": 2.92, "HISS": 3.11, "HSE06, relaxed": 2.24}, "calculated_static_permittivity_in_the_correction": 15.0, "charges": [{"charge": "+2", "starting_structures": "27, of which 1 went to another place or bonding", "has_settled_at_another_O_site": {"its_metals_(and_how_many_O_each_has)": "Zn at 1.90 Å (4 O), Zn at 2.00 Å (5 O), Zn at 2.06 Å (4 O), In at 2.15 Å (6 O)", "Bader_charge_e": -1.26, "electron's_potential_energy_over_the_mean_at_O_eV": 0.4}, "from_the_chosen_site_Å": 2.84, "film's_change": {"furthest_move": "O by 1.65 Å", "move_over_0.5_Å": "5 O, 1 Sn and 2 Zn", "bonds_broken": "2 In–O, 3 Sn–O and 3 Zn–O", "bonds_made": "1 In–O, 2 Sn–O and 3 Zn–O"}, "atoms_within_3.5_Å_xyz": "O 0.86 -0.78 1.20; Zn 0.44 -1.86 -0.32; In -0.43 0.67 1.87; Zn -2.04 0.35 -0.62; O -1.03 1.96 -0.32; O -1.62 -1.69 -0.71; Zn 0.64 1.93 -1.44; O -2.45 0.19 1.52; O 0.95 2.11 1.80; O -0.64 0.36 -2.97; Zn -2.10 -1.96 1.23; O 1.25 -2.05 -2.06; O 2.12 0.86 -2.28", "formation_energy_eV": {"r²SCAN": 1.64, "HSE06": 1.75, "DD-PBE0": 2.42, "HISS": 2.8, "HSE06, relaxed": 1.87}, "of_which_the_images'_correction_in_r²SCAN_eV": 0.26, "formation_energy_at_the_chosen_site,_before_it_settles_eV": {"r²SCAN": 1.98, "HSE06": 2.11, "DD-PBE0": 2.78, "HISS": 3.21, "HSE06, relaxed": 2.23}}, {"charge": "+1", "starting_structures": "5, of which 5 gave electrons to the conduction band", "no_form": "r²SCAN found none here, and the hybrids weren't tried."}, {"charge": "0", "starting_structures": "40, of which 11 gave electrons to the conduction band", "trapped_electrons": {"of_the_highest_filled_level": "Sn with 5 O has 19% (and gains 0.73 e)"}, "film's_change": {"furthest_move": "In by 1.45 Å", "move_over_0.5_Å": "1 In and 1 Zn", "bonds_broken": "1 In–O and 1 Zn–O", "bonds_made": "2 In–O and 1 Zn–O"}, "atoms_within_3.5_Å_xyz": "Sn 1.20 0.07 1.40; In -1.78 0.76 -0.16; O 1.45 -1.75 0.33; In -0.59 -2.39 0.43; O -2.31 -1.33 0.19; O 2.62 0.70 -0.17; O -0.74 2.52 -0.70; O -1.50 0.41 -2.24; O -0.28 -0.94 2.56; In 1.29 2.40 -0.30; Zn 2.47 -1.04 -1.24; O -2.06 1.33 1.86; O 1.18 2.37 1.87; Zn -1.33 -1.44 -2.63", "trapped_electrons'_Kohn–Sham_level_eV": {"r²SCAN": 0.08, "HSE06": -0.28, "DD-PBE0": -0.93, "HISS": -0.59}, "formation_energy_eV": {"r²SCAN": 3.21, "HSE06": 2.99, "DD-PBE0": 3.04, "HISS": 3.56}}], "level_(+2/0)_from_the_conduction_edge_eV": {"r²SCAN": 0.78, "HSE06": 0.62, "DD-PBE0": 0.31, "HISS": 0.38}, "stable_charge_at_the_conduction_edge,_before_any_hop": {"r²SCAN": "+2", "HSE06": "+2", "DD-PBE0": "+2", "HISS": "+2"}, "those_methods_agree_on_it": true, "levels_with_every_charge_at_the_chosen_site_eV": {"(+2/0)": {"r²SCAN": 0.61, "HSE06": 0.44, "DD-PBE0": 0.13, "HISS": 0.18}}, "notes": ["At charge +2, the film doesn't go back once the defect is undone, but in r²SCAN stays 0.40 eV over where it began.", "At charge 0, in r²SCAN and HSE06, the highest filled level lies over the conduction edge or within 0.3 eV of it, so in a larger cell the band may take its electrons.", "At charge 0, relaxing in HSE06 led to another structure, with a move of 0.6 Å, so that has no value.", "At charge 0, r²SCAN's search found a way under 0.2 eV high on which it gives electrons to the conduction band."], "note_on_the_runs": "A run of rough relaxations has up to four, with the time of all and the steps of the longest.", "run_times": ["rough r²SCAN relaxations of a search, in our DFT code, 38 runs (149 to 150 atoms): 56 to 2,011 s each on 4 vCPUs (AMD EPYC, Intel Xeon).", "relaxations with a learned potential, and not DFT, 2 runs (149 atoms): 6 to 7 s each on one shared H100.", "r²SCAN relaxation and single point, in our DFT code, 6 runs (149 to 150 atoms): 152 to 619 s each on 8 vCPUs (AMD EPYC, Intel Xeon).", "single points in HSE06, DD-PBE0, HISS, with the search for lower states, in our DFT code, 4 runs (149 to 150 atoms): 40 to 58 s each on one H100.", "HSE06 relaxation and single point, in our DFT code, 4 runs (149 to 150 atoms): 21 to 28 s each on one H100.", "the molecule O₂ in each method, in our DFT code (2 atoms): 66 s on one H200.", "r²SCAN force constants by finite differences, in our DFT code (150 atoms): 305 s on 8 vCPUs (Intel Xeon).", "single points in r²SCAN, HSE06, DD-PBE0, HISS, with the search for lower states, in our DFT code (150 atoms): 2,543 s on 32 vCPUs (Intel Xeon).", "single points in HSE06, with the search for lower states, in our DFT code (150 atoms): 622 s on 32 vCPUs (AMD EPYC)."]}